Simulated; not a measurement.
{"formula": "MoPd4Pt4", "space_group": "I4/mmm", "property": "relaxed structure and formation energy", "method": {"name": "r²SCAN", "program": "dft", "known_error": "On alloys and other crystals with few anions or none in our tests, it missed measured formation enthalpies by 0.05 eV per atom and volumes by 1.5% on average. Its competing phases and elements may have used any of our builds. Put on one zero, their energies agreed within 0.13 meV per atom in nine of ten, but about one magnetic run in fifty ended in another state."}, "notes": ["A learned potential took the relaxation's first steps, and DFT finished it. No distortion of lower symmetry was looked for, except any that an order of spins or orbitals brings, so the crystal may be unstable against one.", "The values with spin–orbit coupling rest on a further run, with no atom moved. All the others leave it out.", "The hull is built from a list of measured and predicted phases of these elements, in the same method. Most of those were relaxed by a learned potential and then loosely by DFT, which in a few left the potential's cell as it was.", "In our tests the cohesive energies of 22 transition metals missed by 0.4 eV per atom on average, and a compound carries its elements' errors in proportion.", "The states at the Fermi level are averaged over about 0.1 eV.", "The formation energy is relative to bcc Mo, fcc Pd (ferromagnetic in r²SCAN, unlike the real metal; the moments lower that metal by about 10 meV per Pd atom) and fcc Pt."], "structure": {"cell": {"a": 8.318, "c": 3.902}, "sites": [["Mo", "2a", 0, 0, 0], ["Pd", "8h", 0.3383, 0.3383, 0], ["Pt", "8i", 0.3279, 0, 0]], "relaxed_in": "r²SCAN", "before_relaxation": {"source": "a calculated one, made by putting other elements into a structure from the Materials Project or the Crystallography Open Database and relaxing it with the learned potential PET-OMat", "space_group": "I4/mmm", "cell": {"a": 8.384, "c": 3.923}, "sites": [["Mo", "2a", 0, 0, 0], ["Pd", "8h", 0.3381, 0.3381, 0], ["Pt", "8i", 0.3282, 0, 0]]}}, "values": {"formation_energy_eV_per_atom": -0.157, "energy_above_hull_meV_per_atom": 9, "cohesive_energy_eV_per_atom": 5.13, "band_gap_eV": 0.0, "states_at_fermi_level_per_eV_per_atom": 0.76, "unenhanced_sommerfeld_coefficient_mJ_per_K2_per_mol_of_atoms": 1.78, "density_g_per_cm3": 16.02, "volume_Å3_per_atom": 15.0, "magnetic_order": "none", "formation_energy_with_spin_orbit_eV_per_atom": -0.151, "band_gap_with_spin_orbit_eV": 0.0, "states_at_fermi_level_with_spin_orbit_per_eV_per_atom": 0.77, "dimensions_of_bonding": 3, "is_polar": false, "nearest_neighbours_Å": {"Pd–Pd": 2.69, "Mo–Pd": 2.72, "Mo–Pt": 2.73}, "neighbours": {"Mo": "8 Pd at 2.72 Å and 4 Pt at 2.73 Å [cuboctahedron]", "Pd": "4 Pd (2 at 2.69 and 2 at 2.85 Å), 2 Mo at 2.72 Å and 6 Pt (4 at 2.74 and 2 at 2.81 Å) [cuboctahedron]", "Pt": "1 Mo at 2.73 Å, 6 Pd (4 at 2.74 and 2 at 2.81 Å) and 5 Pt (4 at 2.81 and 1 at 2.86 Å) [cuboctahedron]"}, "shortest_distances_of_other_pairs_Å": {"Mo–Mo": 3.9}, "lowest_mixture_of_other_formulas": [{"formula": "MoPd3Pt3", "space_group": "P6_3/m", "share_of_atoms": 0.732, "formation_energy_eV_per_atom": -0.201, "structure_is_from": "OQMD"}, {"formula": "Pd5Pt3", "space_group": "R-3m", "share_of_atoms": 0.209, "formation_energy_eV_per_atom": -0.035, "structure_is_from": "Alexandria"}, {"formula": "MoPt8", "space_group": "I4/mmm", "share_of_atoms": 0.059, "formation_energy_eV_per_atom": -0.194, "structure_is_from": "Alexandria"}], "energy_above_that_mixture_meV_per_atom": 9}, "notes_on_the_results": {"notes": ["Another structure of this formula, one from Alexandria in space group I4/mmm too but with its atoms arranged differently, lies 8 meV per atom below the crystal. That structure has a formation energy of −0.165 eV per atom and 15.1 Å³ per atom, and is listed with 9 atoms in its primitive cell. On its own mesh of k-points, that structure's gap is zero in r²SCAN.", "No lower state came from starting with parallel spins."]}, "run_times": {"relaxation_and_ground_state": ["r²SCAN single point, 5 runs (9 atoms): from 8 s (320 k-points, light settings) to 13 s (648 k-points) on 4 vCPUs (AMD EPYC), summing to 55 s.", "r²SCAN relaxation (9 atoms, 320 k-points, 5 steps): 15 s on 4 vCPUs (AMD EPYC).", "r²SCAN relaxation (9 atoms, 648 k-points, 5 steps): 11 s on 16 vCPUs (AMD EPYC).", "r²SCAN single point with band energies (9 atoms, 320 k-points, bands at 159 k-points): 10 s on 16 vCPUs (Intel Xeon).", "r²SCAN single point with density of states (9 atoms, 192 k-points, 1,536-point k-mesh for the density of states): 16 s on 4 vCPUs (AMD EPYC).", "r²SCAN+SOC single point with density of states (9 atoms, 192 k-points, 1,536-point k-mesh for the density of states): 26 s on 16 vCPUs (AMD EPYC).", "Together these used 18 vCPU-minutes."]}}